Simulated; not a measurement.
{"formula": "AuSe", "space_group": "C2/m", "property": "plasma frequency and Fermi velocity", "method": {"name": "r²SCAN+rVV10", "program": "The DFT code and BoltzTraP2 26.3.1", "known_error": "In our tests on 28 metals, its plasma frequencies missed the measured ones by 13% in the median and were mostly too high, most of all in the magnets Fe and FeSn, at 1.7 and 2.6 times the measured."}, "notes": ["BoltzTraP2 interpolated the bands from 845 irreducible k-points. The sums over the Fermi surface are at 300 K, without spin–orbit coupling. The plasma frequency is Drude's, unscreened. All electrons are taken to have one mean free path λ, which isn't calculated. Correlations that make electrons heavier are left out."], "caution": "Some of these results are doubtful; see the notes after them.", "values": {"plasma_frequency_eV": 1.81, "rms_fermi_velocity_1e5_m_per_s": 5.39, "resistivity_times_mean_free_path_1e-16_ohm_m2": 83.3, "lowest_plasma_frequency_eV": 0.19, "highest_plasma_frequency_eV": 2.24, "resistivity_times_mean_free_path_along_best_axis_1e-16_ohm_m2": 54.4, "resistivity_times_mean_free_path_along_worst_axis_1e-16_ohm_m2": null}, "structure": {"cell": {"a": 12.225, "b": 3.725, "c": 8.444, "beta": 102.21}, "sites": [["Au", "4i", 0.037, 0, 0.2963], ["Au", "4i", 0.3501, 0, 0.9879], ["Se", "4i", 0.3253, 0, 0.6936], ["Se", "4i", 0.3988, 0, 0.2824]], "relaxed_in": "r²SCAN+rVV10", "starting_structure": "a measured one from the Crystallography Open Database"}, "ground_state": {"method": "r²SCAN+rVV10", "program": "dft", "energy_above_hull_meV_per_atom": 0, "magnetic_order": "none"}, "notes_on_the_results": {"notes": ["The plasma frequency is 2.24 eV along b, 2.18 along a and 0.19 normal to the ab plane, with a root mean square of 1.81. On their own k-mesh, these sums have 0.10 states per eV and atom at the Fermi level.", "The resistivity times λ is 54.4 × 10⁻¹⁶ Ω m² along b, 57.1 along a and 7200 normal to the ab plane, with a harmonic mean of 83.3. A product of over 999 isn't given as a value, since it is only rough, and the k-mesh's noise can make it far too low.", "A plasma frequency under 0.2 eV may be mostly the k-mesh's noise."]}, "run_times": {"this_property": ["r²SCAN+rVV10 single point with band energies, 5 runs (8 atoms, 240 k-points): from 10 s (bands at 128 k-points) to 22 s (bands at 845 k-points) on 16 vCPUs (AMD EPYC), summing to 88 s.", "BoltzTraP2, band interpolation and Boltzmann transport, 3 runs (8 atoms, 4 bands): from 4 s (128 irreducible k-points) to 9 s (845 irreducible k-points) on 4 vCPUs (AMD EPYC), summing to 17 s.", "Together these used 25 vCPU-minutes."]}}